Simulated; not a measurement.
{"material": "amorphous Zr₀.₇Al₀.₃O₁.₈₅ on Ge", "family": "amorphous insulators on silicon, germanium and other cubic channels", "design": {"channel": "Ge", "host": "Zr", "guest": "Al", "share": 0.3, "nitrogen": 0}, "what": "one periodic stack of amorphous Zr₀.₇Al₀.₃O₁.₈₅ and Ge(001), with two interfaces", "formula": "Al14Zr32Ge88O101", "method": "A stack is periodic, with two abrupt interfaces on Ge(001), and has no native oxide, interlayer, hydrogen or fixed charge. The insulator has just enough extra anions to take the electrons of the faces' cut bonds. The insulator was melted and quenched between the faces by the learned potential PET-MAD, with every mass set to 25 u, under restraints that keep the channel whole, its back bonds free of anions, the anions apart and the film unpolarised. Then r²SCAN relaxed it for up to about eight steps at one k-point, with the channel's inner planes held, and lined up the two sides by the potentials at their atoms. The insulator's edges are medians over 6 cells of the glass alone, which PET-MAD quenched and r²SCAN relaxed. They are from PBE0 with 1/ε∞ of exact exchange, in one snapshot of PET-MAD's zero-point and 300 K vibrations. The channel's edges are HSE06's at r²SCAN's lattice, with the valence edge raised as spin–orbit coupling raises r²SCAN's. The code is our DFT code, but for the channel's lattice and spin–orbit shift and the glass's ε∞, which are VASP's.", "check_against_measurements": {"summary": "This method failed its check, against internal photoemission from one group on 12 channels and photoemission from seven groups on silicon. Between channels, a change in the insulator's conduction edge over the channel's valence edge was 0.68 eV off (root mean square), where 0.5 was allowed and predicting no change gives 0.70. A change of insulator was 0.69 eV off for electrons, against 0.64, and 0.87 for holes, against 0.92. Without silica, both were about twice as far off as predicting no change. Against internal photoemission, the conduction edges of insulators other than silica lay 0.5 eV too low on silicon, on average, and 0.5 eV too high on germanium. Barriers for holes were 0.7 eV too high on average, and Al₂O₃'s and HfO₂'s on silicon 0.9 to 2.3 eV too high. Nine of the alloy channels weren't compared, SiGe among them. The channel's gap, which the barrier for electrons subtracts, is unchecked, as are the density, the permittivity and the bonds.", "properties": {}}, "caveats": ["The potential feels no long-range field, and it sets where the ions near the interface end up, and so the interface's dipole. Melting eight pairs again in r²SCAN moved their mean barriers by up to 0.7 eV, and the standard errors leave that out.", "A stack has a gap if r²SCAN gives it over 0.3 eV at its one k-point. The others are averaged in, and the mean is unsound if they are the majority.", "By our own rule, a cell is partly crystallised if its cations' strongest Bragg peak is over half a perfect crystal's. Glassy ones have 0.15 to 0.4 of it, and some lie between.", "The hybrid's gaps of these glasses can miss those of real films by about 2 eV either way. Silica's is 9.9 eV against a measured 8.9 (Afanas'ev and Stesmans, 2000)."], "this_stack": {"electron_barrier_ev": 2.538, "hole_barrier_ev": 2.873, "r2scan_gap_at_one_k_point_ev": 0.779}, "mean_of_all_stacks": {"electron_barrier_ev": 2.388, "hole_barrier_ev": 3.024, "percent_with_a_gap": 100.0}, "partly_crystallised": false, "strongest_bragg_peak_of_the_cations": 0.3, "mean_atom_of_the_channel_faces": {"bonds_to_insulator_anions": 2.0, "bonds_to_insulator_cations": 0.0, "bonds_along_the_face": 0.0, "share_with_under_four_bonds": 0.0}, "largest_force_left_ev_angstrom": 0.103, "quench_ps": 13.8, "structure_from_learned_potential": {"lattice_angstrom": [[11.361, 0.0, 0.0], [0.0, 11.361, 0.0], [0.0, 0.0, 32.023]], "sites_fractional": [["Ge", 0.9771, 0.9632, 0.4476], ["Ge", 0.2644, 0.2704, 0.4439], ["Ge", 0.0245, 0.5071, 0.4436], ["Ge", 0.2406, 0.7134, 0.4474], ["Ge", 0.5392, 0.0185, 0.448], ["Ge", 0.7451, 0.2352, 0.4489], ["Ge", 0.4917, 0.4646, 0.438], ["Ge", 0.7554, 0.759, 0.4419], ["Ge", 0.1293, 0.372, 0.3968], ["Ge", 0.3785, 0.117, 0.4055], ["Ge", 0.1276, 0.863, 0.4041], ["Ge", 0.3809, 0.6169, 0.3996], ["Ge", 0.6351, 0.3597, 0.3972], ["Ge", 0.8826, 0.1211, 0.4042], ["Ge", 0.625, 0.8758, 0.3982], ["Ge", 0.877, 0.62, 0.4015], ["Ge", 0.9975, 0.2474, 0.3563], ["Ge", 0.2497, 0.9963, 0.3591], ["Ge", 0.0003, 0.7473, 0.3564], ["Ge", 0.2518, 0.5012, 0.3541], ["Ge", 0.4969, 0.2419, 0.3559], ["Ge", 0.7539, 0.003, 0.3562], ["Ge", 0.4976, 0.7507, 0.3557], ["Ge", 0.7516, 0.4983, 0.356], ["Ge", 0.125, 0.125, 0.3104], ["Ge", 0.375, 0.375, 0.3104], ["Ge", 0.125, 0.625, 0.3104], ["Ge", 0.375, 0.875, 0.3104], ["Ge", 0.625, 0.125, 0.3104], ["Ge", 0.875, 0.375, 0.3104], ["Ge", 0.625, 0.625, 0.3104], ["Ge", 0.875, 0.875, 0.3104], ["Ge", 0.0, 0.0, 0.2661], ["Ge", 0.25, 0.25, 0.2661], ["Ge", 0.0, 0.5, 0.2661], ["Ge", 0.25, 0.75, 0.2661], ["Ge", 0.5, 0.0, 0.2661], ["Ge", 0.75, 0.25, 0.2661], ["Ge", 0.5, 0.5, 0.2661], ["Ge", 0.75, 0.75, 0.2661], ["Ge", 0.125, 0.375, 0.2217], ["Ge", 0.375, 0.125, 0.2217], ["Ge", 0.125, 0.875, 0.2217], ["Ge", 0.375, 0.625, 0.2217], ["Ge", 0.625, 0.375, 0.2217], ["Ge", 0.875, 0.125, 0.2217], ["Ge", 0.625, 0.875, 0.2217], ["Ge", 0.875, 0.625, 0.2217], ["Ge", 0.0, 0.25, 0.1774], ["Ge", 0.25, 0.0, 0.1774], ["Ge", 0.0, 0.75, 0.1774], ["Ge", 0.25, 0.5, 0.1774], ["Ge", 0.5, 0.25, 0.1774], ["Ge", 0.75, 0.0, 0.1774], ["Ge", 0.5, 0.75, 0.1774], ["Ge", 0.75, 0.5, 0.1774], ["Ge", 0.125, 0.125, 0.133], ["Ge", 0.375, 0.375, 0.133], ["Ge", 0.125, 0.625, 0.133], ["Ge", 0.375, 0.875, 0.133], ["Ge", 0.625, 0.125, 0.133], ["Ge", 0.875, 0.375, 0.133], ["Ge", 0.625, 0.625, 0.133], ["Ge", 0.875, 0.875, 0.133], ["Ge", 0.9961, 0.0101, 0.089], ["Ge", 0.2507, 0.2535, 0.0876], ["Ge", 0.0003, 0.5072, 0.0904], ["Ge", 0.2451, 0.7571, 0.086], ["Ge", 0.5021, 0.0045, 0.0867], ["Ge", 0.7446, 0.255, 0.0868], ["Ge", 0.4965, 0.5074, 0.0875], ["Ge", 0.7436, 0.757, 0.0886], ["Ge", 0.127, 0.388, 0.0465], ["Ge", 0.388, 0.1431, 0.0426], ["Ge", 0.1258, 0.9012, 0.0433], ["Ge", 0.3765, 0.6357, 0.0414], ["Ge", 0.6276, 0.3931, 0.0424], ["Ge", 0.8778, 0.1362, 0.0434], ["Ge", 0.6306, 0.8849, 0.0407], ["Ge", 0.8874, 0.6474, 0.0491], ["Ge", 0.9826, 0.2917, 0.0034], ["Ge", 0.2694, 0.0157, 0.9987], ["Ge", 0.9914, 0.7858, 0.0013], ["Ge", 0.2637, 0.4933, 0.9992], ["Ge", 0.4911, 0.2884, 0.9955], ["Ge", 0.7807, 0.9914, 0.9982], ["Ge", 0.4731, 0.7896, 0.998], ["Ge", 0.7794, 0.5125, 0.0065], ["O", 0.8663, 0.5299, 0.5593], ["Zr", 0.0103, 0.2705, 0.6335], ["Al", 0.2685, 0.356, 0.8363], ["O", 0.5335, 0.512, 0.8712], ["Al", 0.2249, 0.039, 0.5843], ["O", 0.7017, 0.7086, 0.611], ["O", 0.7736, 0.2527, 0.7824], ["O", 0.9275, 0.7147, 0.5226], ["Zr", 0.6996, 0.9073, 0.7462], ["O", 0.6284, 0.2259, 0.6398], ["O", 0.0826, 0.704, 0.9676], ["O", 0.1648, 0.5014, 0.571], ["O", 0.7971, 0.8584, 0.5583], ["O", 0.0614, 0.2611, 0.958], ["Zr", 0.4014, 0.4555, 0.9143], ["O", 0.3759, 0.2682, 0.7406], ["O", 0.2557, 0.2109, 0.8123], ["O", 0.0114, 0.199, 0.7637], ["Zr", 0.9022, 0.3534, 0.7414], ["O", 0.5974, 0.575, 0.5582], ["O", 0.8477, 0.8788, 0.4558], ["O", 0.43, 0.5948, 0.7513], ["Zr", 0.5112, 0.968, 0.558], ["O", 0.1035, 0.6708, 0.8443], ["O", 0.2275, 0.0028, 0.8475], ["O", 0.1202, 0.392, 0.8477], ["O", 0.8845, 0.8848, 0.9782], ["O", 0.1974, 0.1253, 0.7071], ["Al", 0.869, 0.5778, 0.9184], ["O", 0.6889, 0.9102, 0.6797], ["Al", 0.5412, 0.4432, 0.5349], ["O", 0.6752, 0.4829, 0.6577], ["O", 0.8402, 0.3167, 0.6167], ["O", 0.2432, 0.7937, 0.8958], ["O", 0.0925, 0.9786, 0.7819], ["O", 0.8831, 0.4066, 0.9878], ["O", 0.7128, 0.0748, 0.9595], ["Zr", 0.9799, 0.8759, 0.5506], ["Zr", 0.2743, 0.515, 0.6347], ["Zr", 0.4935, 0.283, 0.6002], ["O", 0.6757, 0.3188, 0.8604], ["O", 0.9408, 0.871, 0.6226], ["Zr", 0.041, 0.5851, 0.5354], ["O", 0.5161, 0.6627, 0.677], ["Zr", 0.0879, 0.1268, 0.8193], ["O", 0.3474, 0.6375, 0.5928], ["O", 0.1259, 0.7539, 0.557], ["Zr", 0.2834, 0.2658, 0.6847], ["O", 0.3218, 0.9484, 0.5564], ["O", 0.7588, 0.2935, 0.7058], ["O", 0.4442, 0.4628, 0.6261], ["O", 0.8784, 0.6685, 0.8118], ["O", 0.3427, 0.0159, 0.7605], ["Al", 0.7285, 0.336, 0.6546], ["O", 0.3153, 0.5551, 0.8705], ["Zr", 0.5758, 0.0575, 0.6619], ["Zr", 0.2101, 0.3273, 0.5496], ["O", 0.198, 0.2587, 0.493], ["O", 0.3649, 0.378, 0.9799], ["O", 0.4389, 0.974, 0.8822], ["O", 0.5185, 0.9531, 0.4967], ["O", 0.6399, 0.347, 0.5629], ["O", 0.7635, 0.5977, 0.9599], ["Zr", 0.6307, 0.5512, 0.711], ["Zr", 0.0122, 0.0455, 0.7276], ["O", 0.3491, 0.8822, 0.9968], ["O", 0.544, 0.8957, 0.7883], ["Zr", 0.4292, 0.6071, 0.822], ["Al", 0.3968, 0.876, 0.7743], ["O", 0.5403, 0.274, 0.943], ["O", 0.6739, 0.0758, 0.8692], ["O", 0.3445, 0.3012, 0.8827], ["O", 0.3536, 0.8167, 0.7258], ["Zr", 0.7631, 0.8661, 0.624], ["O", 0.2413, 0.5314, 0.9451], ["O", 0.3134, 0.4408, 0.6984], ["O", 0.1338, 0.173, 0.8832], ["O", 0.0938, 0.9167, 0.6934], ["O", 0.9426, 0.7072, 0.9038], ["O", 0.7553, 0.8901, 0.8121], ["O", 0.705, 0.8152, 0.8887], ["O", 0.5538, 0.4054, 0.7363], ["Zr", 0.3072, 0.7692, 0.554], ["Zr", 0.6037, 0.6555, 0.9104], ["O", 0.3684, 0.3818, 0.4555], ["Zr", 0.7554, 0.6803, 0.5461], ["O", 0.2407, 0.1892, 0.5816], ["O", 0.8029, 0.2864, 0.4963], ["Zr", 0.1321, 0.6514, 0.9096], ["O", 0.4325, 0.9713, 0.6666], ["O", 0.6333, 0.1349, 0.4648], ["O", 0.1806, 0.3497, 0.6375], ["Zr", 0.6208, 0.2382, 0.7527], ["O", 0.0145, 0.3072, 0.5673], ["O", 0.8438, 0.2677, 0.9147], ["O", 0.6344, 0.5707, 0.8065], ["O", 0.9934, 0.4548, 0.4946], ["O", 0.9952, 0.106, 0.658], ["Al", 0.6826, 0.4728, 0.8483], ["O", 0.2773, 0.0681, 0.9469], ["O", 0.3248, 0.7741, 0.8086], ["O", 0.2664, 0.6517, 0.6711], ["O", 0.789, 0.5115, 0.7428], ["O", 0.0725, 0.0052, 0.5809], ["Zr", 0.3021, 0.116, 0.8888], ["O", 0.5101, 0.5564, 0.949], ["Zr", 0.8643, 0.8008, 0.8552], ["O", 0.4008, 0.3753, 0.5501], ["O", 0.0203, 0.9713, 0.4998], ["O", 0.414, 0.2059, 0.6531], ["Al", 0.3955, 0.8317, 0.899], ["O", 0.6997, 0.7238, 0.7418], ["Zr", 0.1609, 0.8477, 0.8322], ["O", 0.8564, 0.9784, 0.7383], ["O", 0.984, 0.3512, 0.6869], ["Al", 0.3809, 0.6767, 0.7062], ["O", 0.2193, 0.9792, 0.6349], ["Al", 0.8093, 0.279, 0.8343], ["O", 0.7486, 0.5725, 0.8839], ["O", 0.4875, 0.797, 0.5771], ["Zr", 0.8414, 0.3554, 0.5524], ["O", 0.3185, 0.7391, 0.4938], ["O", 0.1266, 0.6149, 0.4697], ["Al", 0.0579, 0.9678, 0.6389], ["Zr", 0.005, 0.5212, 0.8244], ["O", 0.3551, 0.4413, 0.8012], ["O", 0.8468, 0.4323, 0.8306], ["Zr", 0.6092, 0.9253, 0.8499], ["O", 0.642, 0.9875, 0.6051], ["Al", 0.7615, 0.6262, 0.7794], ["O", 0.6152, 0.0784, 0.7249], ["O", 0.0028, 0.9036, 0.8534], ["O", 0.4918, 0.7419, 0.8661], ["Zr", 0.0126, 0.3013, 0.8994], ["Al", 0.3969, 0.4303, 0.7461], ["O", 0.5671, 0.4819, 0.4841], ["O", 0.0201, 0.4683, 0.7687], ["Zr", 0.6865, 0.1953, 0.9134], ["O", 0.4764, 0.1295, 0.5733], ["O", 0.9946, 0.4913, 0.9054], ["O", 0.9416, 0.2057, 0.8456], ["O", 0.6968, 0.7062, 0.4888], ["Zr", 0.5246, 0.6343, 0.6117], ["Zr", 0.2761, 0.9632, 0.6958], ["O", 0.515, 0.1794, 0.7976], ["O", 0.4912, 0.7885, 0.9426], ["Al", 0.3722, 0.1584, 0.7789]]}, "structure_after_r2scan": {"lattice_angstrom": [[11.361, 0.0, 0.0], [0.0, 11.361, 0.0], [0.0, 0.0, 32.023]], "sites_fractional": [["Ge", 0.9687, 0.9524, 0.4459], ["Ge", 0.258, 0.2676, 0.4438], ["Ge", 0.0209, 0.5051, 0.4363], ["Ge", 0.233, 0.7083, 0.4454], ["Ge", 0.5303, 0.0126, 0.4476], ["Ge", 0.7363, 0.23, 0.4474], ["Ge", 0.4866, 0.4567, 0.44], ["Ge", 0.749, 0.7516, 0.4399], ["Ge", 0.1278, 0.3657, 0.3945], ["Ge", 0.374, 0.1155, 0.406], ["Ge", 0.1234, 0.8602, 0.4031], ["Ge", 0.381, 0.6153, 0.4011], ["Ge", 0.6311, 0.3608, 0.3971], ["Ge", 0.8783, 0.1169, 0.4049], ["Ge", 0.6207, 0.8726, 0.398], ["Ge", 0.8726, 0.6193, 0.3988], ["Ge", 0.9932, 0.2426, 0.3551], ["Ge", 0.2473, 0.9956, 0.3582], ["Ge", 0.9983, 0.7458, 0.3548], ["Ge", 0.2528, 0.4993, 0.3539], ["Ge", 0.495, 0.2402, 0.3557], ["Ge", 0.7511, 0.0002, 0.3559], ["Ge", 0.4948, 0.7483, 0.355], ["Ge", 0.748, 0.4962, 0.3544], ["Ge", 0.125, 0.125, 0.3104], ["Ge", 0.375, 0.375, 0.3104], ["Ge", 0.125, 0.625, 0.3104], ["Ge", 0.375, 0.875, 0.3104], ["Ge", 0.625, 0.125, 0.3104], ["Ge", 0.875, 0.375, 0.3104], ["Ge", 0.625, 0.625, 0.3104], ["Ge", 0.875, 0.875, 0.3104], ["Ge", 0.0, 0.0, 0.2661], ["Ge", 0.25, 0.25, 0.2661], ["Ge", 0.0, 0.5, 0.2661], ["Ge", 0.25, 0.75, 0.2661], ["Ge", 0.5, 0.0, 0.2661], ["Ge", 0.75, 0.25, 0.2661], ["Ge", 0.5, 0.5, 0.2661], ["Ge", 0.75, 0.75, 0.2661], ["Ge", 0.125, 0.375, 0.2217], ["Ge", 0.375, 0.125, 0.2217], ["Ge", 0.125, 0.875, 0.2217], ["Ge", 0.375, 0.625, 0.2217], ["Ge", 0.625, 0.375, 0.2217], ["Ge", 0.875, 0.125, 0.2217], ["Ge", 0.625, 0.875, 0.2217], ["Ge", 0.875, 0.625, 0.2217], ["Ge", 0.0, 0.25, 0.1774], ["Ge", 0.25, 0.0, 0.1774], ["Ge", 0.0, 0.75, 0.1774], ["Ge", 0.25, 0.5, 0.1774], ["Ge", 0.5, 0.25, 0.1774], ["Ge", 0.75, 0.0, 0.1774], ["Ge", 0.5, 0.75, 0.1774], ["Ge", 0.75, 0.5, 0.1774], ["Ge", 0.125, 0.125, 0.133], ["Ge", 0.375, 0.375, 0.133], ["Ge", 0.125, 0.625, 0.133], ["Ge", 0.375, 0.875, 0.133], ["Ge", 0.625, 0.125, 0.133], ["Ge", 0.875, 0.375, 0.133], ["Ge", 0.625, 0.625, 0.133], ["Ge", 0.875, 0.875, 0.133], ["Ge", 0.9976, 0.0073, 0.0887], ["Ge", 0.2509, 0.2512, 0.0878], ["Ge", 0.001, 0.5048, 0.0902], ["Ge", 0.2461, 0.7546, 0.086], ["Ge", 0.5026, 0.0013, 0.0871], ["Ge", 0.7444, 0.2529, 0.0869], ["Ge", 0.4967, 0.5047, 0.0874], ["Ge", 0.7447, 0.7536, 0.0888], ["Ge", 0.1222, 0.3801, 0.0457], ["Ge", 0.3834, 0.1336, 0.0424], ["Ge", 0.1232, 0.8925, 0.0424], ["Ge", 0.3727, 0.6275, 0.0405], ["Ge", 0.623, 0.3859, 0.0414], ["Ge", 0.874, 0.1298, 0.043], ["Ge", 0.627, 0.877, 0.0405], ["Ge", 0.8835, 0.6395, 0.0481], ["Ge", 0.9771, 0.284, 0.0024], ["Ge", 0.2683, 0.0033, 0.9983], ["Ge", 0.9877, 0.7765, 0.0008], ["Ge", 0.2603, 0.4819, 0.9993], ["Ge", 0.4852, 0.2771, 0.9959], ["Ge", 0.7778, 0.981, 0.9989], ["Ge", 0.47, 0.7796, 0.9974], ["Ge", 0.7751, 0.5034, 0.0059], ["O", 0.8445, 0.5027, 0.5542], ["Zr", 0.0067, 0.2243, 0.6265], ["Al", 0.2565, 0.3236, 0.8347], ["O", 0.5226, 0.4864, 0.8706], ["Al", 0.2017, 0.0114, 0.584], ["O", 0.6844, 0.6784, 0.6066], ["O", 0.7698, 0.2223, 0.7826], ["O", 0.906, 0.688, 0.5162], ["Zr", 0.6965, 0.8741, 0.7458], ["O", 0.6004, 0.2004, 0.6494], ["O", 0.0737, 0.694, 0.9654], ["O", 0.1507, 0.4784, 0.5613], ["O", 0.7815, 0.8288, 0.5554], ["O", 0.0488, 0.2466, 0.9563], ["Zr", 0.3884, 0.4335, 0.9137], ["O", 0.3223, 0.2524, 0.7423], ["O", 0.246, 0.1727, 0.8159], ["O", 0.004, 0.1553, 0.7659], ["Zr", 0.9083, 0.305, 0.7418], ["O", 0.5709, 0.5534, 0.5553], ["O", 0.837, 0.872, 0.4567], ["O", 0.424, 0.5644, 0.7495], ["Zr", 0.4915, 0.9553, 0.5592], ["O", 0.0905, 0.6492, 0.8422], ["O", 0.2157, 0.969, 0.8485], ["O", 0.1101, 0.3661, 0.8465], ["O", 0.8808, 0.8751, 0.978], ["O", 0.1837, 0.0867, 0.7047], ["Al", 0.8603, 0.556, 0.9168], ["O", 0.6803, 0.8722, 0.6777], ["Al", 0.5229, 0.4107, 0.5385], ["O", 0.6734, 0.4442, 0.6591], ["O", 0.831, 0.2707, 0.6184], ["O", 0.2374, 0.7658, 0.8941], ["O", 0.0943, 0.9352, 0.7786], ["O", 0.8772, 0.3977, 0.9858], ["O", 0.7092, 0.0586, 0.9587], ["Zr", 0.9625, 0.847, 0.5449], ["Zr", 0.2611, 0.4981, 0.6347], ["Zr", 0.4659, 0.2654, 0.6096], ["O", 0.6592, 0.2897, 0.8574], ["O", 0.9284, 0.8241, 0.6206], ["Zr", 0.0206, 0.5578, 0.5295], ["O", 0.5124, 0.6343, 0.675], ["Zr", 0.0672, 0.0752, 0.823], ["O", 0.3261, 0.6176, 0.5897], ["O", 0.1051, 0.7262, 0.5517], ["Zr", 0.2192, 0.2601, 0.6897], ["O", 0.3026, 0.9353, 0.5527], ["O", 0.7692, 0.2541, 0.7049], ["O", 0.4327, 0.4519, 0.6262], ["O", 0.867, 0.6395, 0.8106], ["O", 0.3343, 0.9898, 0.7584], ["Al", 0.721, 0.2981, 0.6559], ["O", 0.3066, 0.5342, 0.8698], ["Zr", 0.5782, 0.0208, 0.6621], ["Zr", 0.1903, 0.3056, 0.5519], ["O", 0.1982, 0.2464, 0.4941], ["O", 0.3564, 0.363, 0.9803], ["O", 0.4289, 0.9492, 0.8816], ["O", 0.5123, 0.9548, 0.4981], ["O", 0.6258, 0.3246, 0.5685], ["O", 0.7555, 0.5847, 0.9585], ["Zr", 0.6202, 0.5161, 0.7102], ["Zr", 0.0106, 0.0076, 0.7253], ["O", 0.3459, 0.8701, 0.9906], ["O", 0.5378, 0.8695, 0.7883], ["Zr", 0.4219, 0.578, 0.8212], ["Al", 0.3929, 0.853, 0.7721], ["O", 0.5313, 0.2558, 0.9433], ["O", 0.6606, 0.0505, 0.8689], ["O", 0.3321, 0.2784, 0.8823], ["O", 0.3614, 0.7947, 0.7227], ["Zr", 0.7532, 0.8312, 0.621], ["O", 0.2324, 0.5157, 0.9453], ["O", 0.2894, 0.4268, 0.6982], ["O", 0.1192, 0.1427, 0.8833], ["O", 0.0872, 0.8763, 0.6915], ["O", 0.9329, 0.6861, 0.9014], ["O", 0.7492, 0.8686, 0.8111], ["O", 0.702, 0.7866, 0.8855], ["O", 0.535, 0.3655, 0.7322], ["Zr", 0.2839, 0.7539, 0.5529], ["Zr", 0.5966, 0.6296, 0.9102], ["O", 0.3457, 0.3949, 0.451], ["Zr", 0.7357, 0.6535, 0.5409], ["O", 0.176, 0.1615, 0.5883], ["O", 0.7885, 0.2713, 0.4969], ["Zr", 0.1216, 0.6312, 0.9091], ["O", 0.4205, 0.97, 0.6638], ["O", 0.6193, 0.1345, 0.4607], ["O", 0.1504, 0.3494, 0.6316], ["Zr", 0.6209, 0.2079, 0.7505], ["O", 0.9915, 0.2881, 0.5641], ["O", 0.829, 0.2497, 0.9104], ["O", 0.6232, 0.5388, 0.8056], ["O", 0.9812, 0.4429, 0.4845], ["O", 0.9843, 0.0608, 0.654], ["Al", 0.6697, 0.4434, 0.8479], ["O", 0.2693, 0.0582, 0.9468], ["O", 0.3186, 0.7481, 0.8051], ["O", 0.2622, 0.638, 0.6698], ["O", 0.7747, 0.474, 0.7425], ["O", 0.0534, 0.9648, 0.5795], ["Zr", 0.2906, 0.0917, 0.8871], ["O", 0.4997, 0.5334, 0.948], ["Zr", 0.8612, 0.7802, 0.8519], ["O", 0.3824, 0.3426, 0.5549], ["O", 0.016, 0.9518, 0.4979], ["O", 0.3481, 0.2222, 0.6514], ["Al", 0.3882, 0.8066, 0.899], ["O", 0.6915, 0.6919, 0.7415], ["Zr", 0.1587, 0.8159, 0.828], ["O", 0.8541, 0.9395, 0.7359], ["O", 0.0155, 0.2793, 0.6902], ["Al", 0.379, 0.6511, 0.7049], ["O", 0.2079, 0.9296, 0.6308], ["Al", 0.7986, 0.2495, 0.8352], ["O", 0.7374, 0.5397, 0.884], ["O", 0.4657, 0.784, 0.5772], ["Zr", 0.8124, 0.3287, 0.5546], ["O", 0.3068, 0.7323, 0.4929], ["O", 0.1165, 0.6107, 0.4644], ["Al", 0.0453, 0.9201, 0.637], ["Zr", 0.9943, 0.494, 0.8232], ["O", 0.3434, 0.4158, 0.801], ["O", 0.8401, 0.4018, 0.8314], ["Zr", 0.6004, 0.8968, 0.8496], ["O", 0.6351, 0.9615, 0.6036], ["Al", 0.7515, 0.5913, 0.7782], ["O", 0.6177, 0.0435, 0.7253], ["O", 0.9939, 0.8948, 0.8478], ["O", 0.4844, 0.7182, 0.8654], ["Zr", 0.0018, 0.2767, 0.8973], ["Al", 0.3801, 0.4025, 0.7447], ["O", 0.5576, 0.4278, 0.4867], ["O", 0.011, 0.4331, 0.7677], ["Zr", 0.6728, 0.1731, 0.9125], ["O", 0.4524, 0.108, 0.583], ["O", 0.987, 0.4709, 0.9033], ["O", 0.929, 0.1722, 0.8457], ["O", 0.679, 0.6861, 0.4833], ["Zr", 0.5042, 0.6207, 0.6087], ["Zr", 0.2673, 0.9332, 0.6926], ["O", 0.4976, 0.1633, 0.7897], ["O", 0.4903, 0.7667, 0.942], ["Al", 0.3512, 0.1343, 0.776]]}, "definitions": "The barrier for holes is the channel's valence edge less the insulator's, and that for electrons is the insulator's conduction edge less the channel's. By our own rule, the glass's valence edge passes over one filled level for every 20 anions, which in oxides usually puts it 0.2 to 0.7 eV under the highest, and with nitrogen can put it further. Its conduction edge passes over up to as many empty levels that are spread over fewer than ten atoms.", "run_times": ["r²SCAN and HSE06 on the channel's crystal in our DFT code (8 atoms): 44 s on 16 vCPUs (Intel Xeon).", "melt, quench and vibrations of the glass with PET-MAD, 6 runs (114 atoms): 1,701 to 1,749 s each on 4 vCPUs (AMD EPYC).", "r²SCAN relaxation of the glass in our DFT code, 6 runs (114 atoms): 88 to 669 s each on 16 vCPUs (AMD EPYC).", "levels of the glass in our DFT code, once with HSE06 and twice with dielectric-dependent PBE0, 6 runs (114 atoms): 209 to 320 s each on 16 vCPUs (AMD EPYC).", "melt and quench of the insulator on the channel with PET-MAD, 10 runs (235 atoms): 766 to 2,426 s each on 16 vCPUs (AMD EPYC, Intel Xeon).", "r²SCAN relaxation of the stack in our DFT code, 10 runs (235 atoms): 238 to 971 s each on 16 vCPUs (AMD EPYC, Intel Xeon)."]}